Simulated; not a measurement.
{"formula": "VMo7", "space_group": "P4/mmm", "property": "electric field gradients and quadrupole couplings", "method": {"name": "r²SCAN", "program": "dft", "known_error": "In our tests on 74 crystals, 83 quadrupole couplings of various elements lay typically 10% from the measured ones, and within 25% four times in five, though small ones can be far off."}, "notes": ["The gradients are for atoms at rest. Vzz is the tensor's principal value of largest size. A coupling is the size of eQVzz/h, for the isotope's tabulated quadrupole moment Q (Stone, IAEA, INDC(NDS)-0833, 2021). A site's number counts its element's sites in the structure's order."], "caution": "Some of these results are doubtful; see the notes after them.", "values": {"sites": {"V": {"Vzz_1e21_V_per_m2": -0.14, "asymmetry": 0.0, "Vzz_axis": "along c", "isotope": "51V", "quadrupole_coupling_size_MHz": 0.18, "highest_NQR_line_MHz": 0.039}, "Mo1": {"Vzz_1e21_V_per_m2": null}, "Mo2": {"Vzz_1e21_V_per_m2": 0.27, "asymmetry": 0.0, "isotope": "95Mo", "quadrupole_coupling_size_MHz": 0.145, "highest_NQR_line_MHz": 0.044}, "Mo3": {"Vzz_1e21_V_per_m2": 0.3, "asymmetry": 0.0, "isotope": "95Mo", "quadrupole_coupling_size_MHz": 0.159, "highest_NQR_line_MHz": 0.048}, "Mo4": {"Vzz_1e21_V_per_m2": null}}}, "structure": {"cell": {"a": 4.426, "c": 6.262}, "sites": [["V", "1a", 0, 0, 0], ["Mo", "1b", 0, 0, 0.5], ["Mo", "1c", 0.5, 0.5, 0], ["Mo", "1d", 0.5, 0.5, 0.5], ["Mo", "4i", 0, 0.5, 0.2478]], "relaxed_in": "r²SCAN", "starting_structure": "a calculated one from the Open Quantum Materials Database"}, "ground_state": {"method": "r²SCAN", "program": "dft", "energy_above_hull_meV_per_atom": 1, "magnetic_order": "none"}, "notes_on_the_results": {"notes": ["In 10²¹ V/m², Vzz comes out as −0.15 (asymmetry 0.00) at Mo1 and +0.22 (asymmetry 0.70) at Mo4. That isn't given as a value, since it changes much with the k-points.", "At V, a coarser mesh of k-points changes the gradient by 9%.", "By Löwdin's projections, V's d orbitals hold 3.85 electrons, and dxy + dx²−y² − (dxz + dyz)/2 − dz² is −0.01, with z along the axis of Vzz. These counts move charge from anions to cations, so they compare only between sites with like neighbours, and to about 0.03 electron. A positive imbalance makes Vzz more positive, but uneven p orbitals, which aren't counted, often outweigh it.", "At Mo2 and Mo3, a coarser mesh of k-points may change the gradient by up to a quarter, or by 0.04 × 10²¹ V/m² where it is small."]}, "run_times": {"this_property": ["r²SCAN single point with electric field gradients (8 atoms, 3,042 k-points): 9 s on 16 vCPUs (AMD EPYC).", "r²SCAN single point with electric field gradients (8 atoms, 1,400 k-points): 21 s on 4 vCPUs (AMD EPYC).", "r²SCAN single point (8 atoms, 720 k-points): 18 s on 4 vCPUs (AMD EPYC).", "Together these used 5.0 vCPU-minutes."]}}